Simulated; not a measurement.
{"material": "amorphous SiO₂/largely crystalline HfO₂ with an oxide layer of 50% Mg and 50% Nb", "family": "dipole layers between amorphous silica and largely crystalline hafnia", "design": {"dopant": "Nb", "codopant": "Mg", "share": 50}, "added_cations_1e14_per_cm2": {"Mg": 3.63, "Nb": 3.63}, "method": "Learned potentials made this structure. NEP89 quenched the two films, and PET-MAD relaxed them, and then, with every mass set to 25 u, melted the middle of the stack at 5000 K, held it at 3200 K for 4.5 ps, cooled it to 1400 K in 9 ps and then to 100 K, and relaxed it. r²SCAN at 500 eV (PAW, Γ point, dipole correction) then relaxed it for up to 12 steps, towards 0.12 eV/Å. Atoms tagged 0 stayed where the potentials put them, and those tagged 2 moved as one body. The undoped stacks' and crystalline oxides' values were calculated beforehand in the DFT code, with the same PAW files. A threshold shift is the vacuum step of a blank, which is the same stack with a layer of HfO₂, less this stack's.", "check_against_measurements": "This method missed its check: for six elements, differences between mean shifts were 0.32 V off, where 0.25 was allowed and predicting no change gives 0.44. That supports a large change's direction, and not its size. The other quantities are unchecked. No measured shift was compared for Nb.", "limits": "There is no silicon channel, gate metal or fixed charge, and the layer was put at the interface by hand. The potentials have no explicit long-range electrostatics. PET-MAD's energies favour large dipoles more than r²SCAN's do, so it probably exaggerates differences between layers. The slab's free faces can set its gap. The melt's height is fixed by an assumed volume for each oxide, which the added thickness mostly repeats.", "note": "This is one small glass. Its step scatters from glass to glass by 0.6 to 1.2 V, depending on the layer, so only the mean of many is a prediction. A state's shares are as the DFT code divides it among the atoms, and another division would give other shares.", "zero_of_the_shifts": "The blank only adds HfO₂ to HfO₂, which should shift nothing, yet its vacuum step lies 0.26 ± 0.05 V from that of the stack with no layer, for an unknown cause. So the zero of these shifts is unsure by about that much, and those from the blank were mostly more negative than the measured ones. This layer's mean shift is negative from the blank and positive from the stack with no layer, so the calculation doesn't show which way it moves a threshold.", "threshold_shift_of_all_cells_V": {"mean": -0.062, "standard_error": 0.082, "cells": 128, "mean_from_the_stack_with_no_layer": 0.203}, "r2SCAN": {"vacuum_step_hafnia_less_silica_eV": 0.369, "slab_gap_eV": 3.193, "highest_filled_state_shares": {"Si": 0.0, "O": 0.95, "Hf": 0.05, "Nb": 0.0, "Mg": 0.0}, "lowest_empty_state_shares": {"Si": 0.42, "O": 0.56, "Hf": 0.0, "Nb": 0.0, "Mg": 0.02}, "threshold_shift_V": -1.985, "largest_force_left_eV_per_angstrom": 0.113, "dopants": {"Mg": {"effective_coordination_number": 4.3, "oxygen_bond_angstrom": 2.012, "share_of_its_oxygens_on_Si": 0.69, "share_of_its_oxygens_on_Hf": 0.44}, "Nb": {"effective_coordination_number": 4.63, "oxygen_bond_angstrom": 1.935, "share_of_its_oxygens_on_Si": 0.06, "share_of_its_oxygens_on_Hf": 0.89}}, "Si_O_Si_bridges": 42, "oxygens_on_one_Si": 11, "O_O_bonds": 0}, "structure_from_the_learned_potentials": {"cell_angstrom": [10.5, 10.5, 29.0], "elements": "Si O Si O O O O O O Si O O O O Si Si O Si O Si O O O O Si O Si Si O O Si O O Si Si Si O O O Si O Si O O O Si Si Si Si O O O O O O O O O O O Si Si O O Si O O Si O O O O Hf O O O O O O O O O O O Hf Hf Hf O Hf O O O O O Hf Hf O O Hf O Hf O O O Hf O O O O Hf Hf O O Hf O O O O Hf Hf O O Hf Hf O O Hf O O Hf O O O Hf Hf O O O Hf O Hf O Hf O Nb O Mg O Mg Nb O O Mg O O O O O Nb O O O O Mg Nb O", "tags": "1110101011001010111000011000011000001001101011011110011011100010000111001111212221121112122211122121222212112221222121112112111221111221122122221111111111111111111111", "positions_angstrom": [[5.332, 8.472, 13.24], [8.472, 2.679, 12.528], [2.63, 8.648, 11.706], [9.895, 1.526, 6.184], [5.952, 3.141, 12.222], [2.95, 8.216, 5.461], [5.959, 7.009, 13.389], [3.954, 6.67, 8.886], [7.847, 6.759, 15.858], [8.417, 2.774, 14.171], [7.539, 0.433, 5.415], [5.524, 9.154, 5.386], [1.535, 7.41, 11.688], [8.316, 4.594, 7.827], [6.824, 8.95, 10.83], [4.426, 3.384, 8.709], [4.187, 5.068, 11.782], [7.227, 4.545, 8.98], [0.923, 1.771, 10.81], [0.412, 2.685, 6.726], [1.203, 8.597, 7.373], [1.874, 0.763, 8.351], [1.94, 2.366, 6.31], [7.378, 5.992, 9.675], [8.184, 6.3, 11.046], [10.326, 4.081, 6.161], [7.068, 9.426, 5.856], [8.041, 10.284, 8.456], [0.317, 2.795, 8.355], [5.75, 8.331, 9.808], [2.934, 3.122, 14.211], [9.375, 7.399, 7.407], [2.1, 6.208, 6.956], [9.219, 7.242, 5.789], [4.06, 9.236, 6.116], [2.875, 1.327, 7.161], [1.67, 2.059, 14.312], [3.12, 4.274, 8.381], [8.546, 5.795, 5.464], [7.415, 3.577, 11.725], [6.063, 9.462, 12.158], [1.636, 7.568, 6.183], [7.904, 7.851, 11.346], [5.764, 4.244, 8.356], [7.591, 3.44, 10.12], [4.455, 3.534, 11.708], [8.265, 1.59, 6.292], [4.293, 8.225, 9.141], [0.596, 6.85, 10.511], [4.334, 2.862, 10.225], [7.629, 10.115, 10.003], [0.289, 7.352, 5.256], [3.415, 0.221, 6.117], [9.788, 6.04, 11.022], [3.196, 8.845, 10.161], [9.588, 9.929, 8.12], [8.554, 4.408, 14.422], [2.657, 4.718, 14.232], [9.521, 1.886, 14.914], [7.849, 1.303, 7.871], [10.303, 8.498, 8.17], [2.657, 5.803, 8.43], [1.436, 5.922, 9.487], [7.112, 9.356, 7.488], [8.732, 4.411, 6.283], [4.313, 8.902, 7.667], [8.168, 8.371, 5.255], [1.024, 1.734, 9.297], [2.094, 9.976, 12.318], [0.014, 8.136, 9.707], [4.19, 2.051, 7.807], [7.878, 3.098, 5.79], [9.42, 5.183, 16.093], [1.83, 1.98, 17.652], [10.294, 3.409, 19.212], [1.547, 6.548, 17.814], [0.729, 4.242, 23.744], [4.275, 0.952, 19.918], [4.23, 4.243, 23.744], [0.73, 9.492, 23.745], [9.482, 1.833, 21.735], [3.489, 10.476, 16.577], [3.098, 4.715, 17.114], [7.73, 9.491, 23.744], [8.29, 1.136, 16.368], [1.207, 4.525, 18.465], [6.196, 1.46, 19.389], [4.231, 9.491, 23.744], [2.582, 7.355, 19.492], [5.981, 9.809, 21.925], [5.979, 1.836, 21.735], [9.481, 9.808, 21.924], [2.286, 8.118, 15.79], [5.915, 8.728, 17.47], [9.271, 6.957, 19.622], [2.479, 8.341, 23.315], [4.227, 7.051, 23.682], [0.12, 6.831, 15.659], [9.481, 3.092, 23.317], [7.597, 5.192, 12.109], [4.231, 5.676, 22.214], [7.732, 4.242, 23.745], [7.733, 7.05, 23.685], [4.232, 1.802, 23.691], [0.736, 8.56, 16.988], [2.48, 4.56, 21.926], [7.587, 2.878, 19.705], [9.457, 0.882, 17.87], [9.481, 4.556, 21.922], [5.981, 3.091, 23.318], [9.481, 8.34, 23.316], [7.699, 0.413, 20.092], [0.73, 7.05, 23.688], [4.232, 0.429, 22.219], [2.475, 7.087, 21.731], [4.332, 6.015, 20.1], [0.731, 1.801, 23.69], [7.477, 8.043, 19.322], [7.5, 4.417, 18.499], [2.024, 6.009, 15.817], [2.482, 1.839, 21.736], [4.114, 6.586, 15.456], [9.449, 1.704, 19.622], [2.48, 3.093, 23.319], [0.736, 0.786, 20.129], [4.301, 8.629, 19.929], [2.46, 1.732, 19.621], [5.982, 4.559, 21.926], [5.981, 7.084, 21.733], [4.207, 8.593, 16.28], [5.582, 3.721, 17.924], [6.494, 1.263, 17.423], [9.488, 8.25, 17.987], [7.732, 0.426, 22.217], [0.73, 5.678, 22.215], [7.069, 2.14, 14.83], [6.348, 6.148, 17.989], [7.73, 1.8, 23.687], [0.732, 0.428, 22.218], [8.327, 3.54, 16.931], [7.733, 5.675, 22.215], [9.484, 7.084, 21.733], [5.98, 8.341, 23.314], [2.482, 9.812, 21.927], [4.855, 5.32, 16.965], [4.076, 7.149, 17.94], [1.758, 1.278, 12.474], [3.801, 2.467, 15.408], [4.12, 6.057, 13.414], [2.132, 1.112, 16.088], [3.837, 8.002, 12.63], [0.756, 6.076, 20.044], [7.016, 5.704, 14.283], [8.118, 9.614, 16.072], [0.789, 10.346, 16.039], [2.602, 3.638, 19.519], [1.72, 8.932, 18.684], [3.404, 2.677, 12.669], [5.576, 7.418, 19.518], [0.709, 4.397, 16.41], [5.123, 9.206, 14.639], [5.71, 4.648, 15.425], [9.22, 5.662, 18.074], [5.666, 2.639, 16.082], [7.683, 8.174, 17.11], [7.824, 5.665, 20.158]]}, "structure_after_r2SCAN": {"cell_angstrom": [10.5, 10.5, 29.0], "elements": "Si O Si O O O O O O Si O O O O Si Si O Si O Si O O O O Si O Si Si O O Si O O Si Si Si O O O Si O Si O O O Si Si Si Si O O O O O O O O O O O Si Si O O Si O O Si O O O O Hf O O O O O O O O O O O Hf Hf Hf O Hf O O O O O Hf Hf O O Hf O Hf O O O Hf O O O O Hf Hf O O Hf O O O O Hf Hf O O Hf Hf O O Hf O O Hf O O O Hf Hf O O O Hf O Hf O Hf O Nb O Mg O Mg Nb O O Mg O O O O O Nb O O O O Mg Nb O", "tags": "1110101011001010111000011000011000001001101011011110011011100010000111001111212221121112122211122121222212112221222121112112111221111221122122221111111111111111111111", "positions_angstrom": [[5.376, 8.485, 13.271], [8.509, 2.74, 12.601], [2.678, 8.666, 11.736], [9.895, 1.526, 6.184], [5.977, 3.128, 12.219], [2.95, 8.216, 5.461], [6.016, 7.023, 13.408], [3.954, 6.67, 8.886], [7.942, 6.888, 15.93], [8.479, 2.884, 14.25], [7.539, 0.433, 5.415], [5.524, 9.154, 5.386], [1.572, 7.436, 11.684], [8.316, 4.594, 7.827], [6.838, 8.942, 10.829], [4.426, 3.384, 8.709], [4.246, 5.098, 11.826], [7.234, 4.532, 8.997], [0.984, 1.804, 10.826], [0.412, 2.685, 6.726], [1.203, 8.597, 7.373], [1.874, 0.763, 8.351], [1.94, 2.366, 6.31], [7.403, 5.984, 9.676], [8.206, 6.296, 11.053], [10.326, 4.081, 6.161], [7.068, 9.426, 5.856], [8.041, 10.284, 8.456], [0.317, 2.795, 8.355], [5.778, 8.318, 9.79], [2.992, 3.172, 14.267], [9.375, 7.399, 7.407], [2.1, 6.208, 6.956], [9.219, 7.242, 5.789], [4.06, 9.236, 6.116], [2.875, 1.327, 7.161], [1.735, 2.11, 14.369], [3.12, 4.274, 8.381], [8.546, 5.795, 5.464], [7.443, 3.586, 11.758], [6.083, 9.46, 12.152], [1.636, 7.568, 6.183], [7.934, 7.854, 11.322], [5.764, 4.244, 8.356], [7.606, 3.436, 10.14], [4.485, 3.557, 11.731], [8.265, 1.59, 6.292], [4.31, 8.221, 9.148], [0.62, 6.871, 10.523], [4.326, 2.9, 10.237], [7.632, 10.114, 9.998], [0.289, 7.352, 5.256], [3.415, 0.221, 6.117], [9.817, 6.056, 11.034], [3.242, 8.851, 10.184], [9.588, 9.929, 8.12], [8.64, 4.52, 14.478], [2.728, 4.771, 14.304], [9.591, 1.998, 14.987], [7.849, 1.303, 7.871], [10.303, 8.498, 8.17], [2.657, 5.803, 8.43], [1.439, 5.934, 9.485], [7.112, 9.356, 7.488], [8.732, 4.411, 6.283], [4.313, 8.902, 7.667], [8.168, 8.371, 5.255], [1.043, 1.748, 9.311], [2.144, 10.008, 12.321], [0.031, 8.148, 9.704], [4.19, 2.051, 7.807], [7.878, 3.098, 5.79], [9.5, 5.303, 16.181], [1.974, 2.028, 17.756], [10.294, 3.571, 19.267], [1.65, 6.659, 17.909], [0.841, 4.39, 23.862], [4.386, 1.095, 20.042], [4.342, 4.391, 23.862], [0.842, 9.64, 23.862], [9.594, 1.981, 21.852], [3.61, 10.547, 16.594], [3.188, 4.809, 17.226], [7.842, 9.639, 23.861], [8.385, 1.267, 16.478], [1.255, 4.656, 18.585], [6.299, 1.606, 19.512], [4.344, 9.639, 23.862], [2.688, 7.464, 19.598], [6.093, 9.957, 22.042], [6.091, 1.984, 21.852], [9.594, 9.956, 22.041], [2.402, 8.201, 15.894], [6.008, 8.81, 17.57], [9.381, 7.095, 19.737], [2.592, 8.489, 23.433], [4.339, 7.199, 23.8], [0.228, 6.936, 15.754], [9.593, 3.24, 23.434], [7.62, 5.2, 12.109], [4.343, 5.824, 22.332], [7.845, 4.39, 23.862], [7.845, 7.198, 23.802], [4.344, 1.95, 23.809], [0.85, 8.638, 17.097], [2.592, 4.708, 22.044], [7.682, 3.022, 19.829], [9.562, 1.045, 17.964], [9.593, 4.704, 22.04], [6.093, 3.239, 23.435], [9.593, 8.488, 23.433], [7.808, 0.559, 20.196], [0.843, 7.198, 23.806], [4.344, 0.577, 22.336], [2.587, 7.235, 21.848], [4.443, 6.147, 20.204], [0.843, 1.949, 23.808], [7.586, 8.177, 19.42], [7.623, 4.551, 18.619], [2.124, 6.097, 15.916], [2.594, 1.987, 21.854], [4.216, 6.653, 15.54], [9.543, 1.829, 19.739], [2.593, 3.241, 23.437], [0.833, 0.938, 20.239], [4.414, 8.763, 20.008], [2.568, 1.85, 19.743], [6.094, 4.707, 22.044], [6.094, 7.232, 21.85], [4.325, 8.666, 16.35], [5.674, 3.836, 18.058], [6.607, 1.392, 17.539], [9.595, 8.386, 18.103], [7.844, 0.574, 22.335], [0.842, 5.826, 22.332], [7.134, 2.265, 14.915], [6.458, 6.265, 18.095], [7.843, 1.948, 23.804], [0.844, 0.576, 22.335], [8.394, 3.69, 17.009], [7.845, 5.823, 22.333], [9.596, 7.232, 21.85], [6.093, 8.489, 23.432], [2.594, 9.96, 22.045], [4.942, 5.417, 17.104], [4.168, 7.242, 18.022], [1.806, 1.314, 12.53], [3.887, 2.546, 15.454], [4.202, 6.059, 13.489], [2.233, 1.184, 16.172], [3.871, 8.024, 12.681], [0.862, 6.198, 20.149], [7.079, 5.808, 14.438], [8.201, 9.738, 16.202], [0.891, 10.42, 16.119], [2.631, 3.757, 19.634], [1.833, 9.039, 18.792], [3.437, 2.722, 12.708], [5.688, 7.549, 19.626], [0.786, 4.513, 16.521], [5.221, 9.227, 14.669], [5.8, 4.737, 15.554], [9.304, 5.825, 18.152], [5.747, 2.748, 16.194], [7.792, 8.28, 17.223], [7.946, 5.813, 20.268]]}, "run_times": ["melt and quench of 2 cells with the learned potential PET-MAD, 64 runs (166 atoms): 3,460 to 5,289 s each on 4 vCPUs (AMD EPYC).", "r²SCAN relaxation, 128 runs (166 atoms): 103 to 1,461 s each on 16 vCPUs (AMD EPYC, Intel Xeon).", "HSE06 single point, 4 runs (166 atoms): 423 to 511 s each on 16 vCPUs (AMD EPYC)."]}